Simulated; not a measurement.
{"capacitor": "A film of wurtzite Al₀.₆₇Sc₀.₃₃N (0001), 8 cation planes thick, at the polar bulk's lattice, between Ru(0001) electrodes", "model": "It's a periodic stack at 0 K, which starts as one domain with abrupt, coherent interfaces, though the search may move their outermost anions. One slab of the electrode joins the film's top to the next image's bottom, which shorts the capacitor. The cell's area is 82.9 Å², each plane has 9 of the film's cations, and the electrodes are strained onto it. The alloy is one ordered arrangement, with the same composition in every layer, and its rarer cations in zigzag chains of neighbours across the film, so its gap can differ from a random alloy's. Unless a change is named, the film starts stoichiometric, in whole bilayers. Polarisation is counted from the flat, layered form's, so it points to the metal-polar face.", "method": "Plane-wave PAW DFT in VASP 6.6.1 at 520 eV, with 2 irreducible k-points, Gaussian smearing of 0.15 eV and no spin. For each face the learned potential PET-MAD proposed structures, from a basin-hopping search of the registry and the outermost atoms' places, at one orientation of the electrode. Where it found several low ones, they were ranked by three DFT steps each, in a film of 6 cation planes whose middle was held as in the bulk. The whole stack's atoms and its third cell vector were then relaxed in r²SCAN+rVV10, with PET-MAD proposing the steps. Every other method is a single point on that structure. A barrier is the distance from the Fermi level to the film's band edge, extrapolated to its outermost cations along the straight line of the electrostatic potential at its middle's atoms, whose slope is the field. In a polar (001) fluorite that line is fitted with a tail from each face, which falls to 31% a plane, so its field is the one that the middle would have without the faces' distortions. r²SCAN+rVV10's edges are those of a crystal that repeats the film's middle, on a Γ-centred mesh and without spin–orbit coupling. Each other method's edges are those, moved by its difference from r²SCAN+rVV10 in the bulk. r²SCAN+rVV10, PBEsol, LDA and RPBE, whose gaps are too small, are each self-consistent in the whole stack, as is TASK, whose gap is wider. The values with HSE06's edges keep r²SCAN+rVV10's potential and Fermi level in the stack. The polarisation is the Berry phase of the crystal that repeats the middle, and the displacement field adds the electrons' response to the film's field, by PBEsol's optical permittivity. A layer's offset is null where it lacks a fifth or more of the bulk's anions. A contact is a pair within 1.2 times the sum of its covalent radii, and isn't a bond where anions lie between two metals.", "known_errors": "These ideal interfaces miss our marks against measured ones, which are rough, oxidised and full of defects. Our 52 barriers with HSE06's edges are a mean of 0.6 eV (28%) off, counting three that we couldn't calculate as wholly wrong, and their changes between electrodes 0.47 eV (94%), with 71% of signs right. In GaN the Fermi level always came out too near the valence band, by up to 1.2 eV. In our own tests, HSE06 in the whole stack differed from its edges alone by a mean of 0.15 eV, and by up to 0.7 (25%). An electrode twice as thick moved two stacks' barriers by up to 0.07 eV (3%), and Quantum ESPRESSO matched VASP's PBEsol barriers to a mean of 0.01 eV (under 1%). The barriers' changes on switching also miss our mark. Eight are a mean of 0.7 eV (130%) from measured ones, which is worse than guessing no change. SrRuO₃'s screening length on BaTiO₃ is 2.1 and 3.4 times two measured ones. An electrode twice as thick moved two stacks' changes by 0.05 eV (14 and 10%). Faces of nearly the same energy can have very different barriers, and the search can miss a lower one. Between HfO₂, Hf₀.₅Zr₀.₅O₂ and ZrO₂ on one electrode, beyond the usual shift between those films, 30% of the barriers differed by over 0.25 eV (14% of their mean), and the worst by 2.5 eV, which can reverse the change on switching. So such a difference may come from the face that was found, and not from the film or electrode.", "numerical_checks": "The relaxation took 5 DFT points, and left a largest force of 0.025 eV/Å. A single point with spin ended with no moment over 0.05 µB. A finer k-mesh moves PBEsol's barriers by up to 0.022 eV (0.8% of its gap), and the voltage across the film from 0.302 to 0.267 V (by 12%).", "the_film's_bulk": {"lattice": "stress-free", "atoms_in_its_cell": 12, "that_cell's_r²SCAN+rVV10_edges_A": [5.636, 5.657, 4.96], "angles_deg": [90.0, 90.0, 119.9], "gaps_eV": {"r²SCAN+rVV10": 3.28, "PBEsol": 2.8, "LDA": 2.75, "RPBE": 2.94, "TASK": 3.93, "HSE06": 4.2}, "the_polar_phase's_r²SCAN+rVV10_polarisation_across_the_film_uC_per_cm2": 106.3, "its_PBEsol_optical_permittivity": 5.7}, "the_electrodes": {"crystal": "hcp Ru", "face": "Ru(0001)", "r²SCAN+rVV10_bulk_a_b_c_A": [2.699, 2.699, 4.255], "principal_strains_to_fit_the_film_percent": [0.8, 0.3], "atomic_planes": 6, "atoms_in_its_first_plane": {"Ru": 13}}, "on_switching": {"about": "The downward state is the upward one inverted. Each polarity has its own lowest interfaces, so these include any change in their bonding or registry, which a real electrode may not follow. The effective screening length is ε₀ times the barrier's change over the displacement field's, and is negative where that bonding outweighs the imperfect screening.", "either_electrode": {"electron_barrier_with_the_polarisation_pointing_away_less_towards_it_eV": {"r²SCAN+rVV10": -0.29, "PBEsol": -0.3, "LDA": -0.29, "RPBE": -0.29, "TASK": -0.3, "the_methods_agree_in_sign": "yes", "PBEsol_on_a_finer_k-mesh": -0.27}, "r²SCAN+rVV10_effective_screening_length_A": -0.012}}, "polarised_upwards": {"outcome": "It stays polar, with 102% of the bulk's polarisation across its middle.", "between_the_outermost_cation_planes_A": 17.43, "barriers_at_the_bottom_and_top_eV": {"HSE06's edges on r²SCAN+rVV10's line-up": {"for_electrons": [1.79, 2.08], "for_holes": [2.46, 2.17]}, "r²SCAN+rVV10": {"for_electrons": [1.45, 1.74], "for_holes": [1.89, 1.6]}, "PBEsol": {"for_electrons": [1.16, 1.46], "for_holes": [1.7, 1.39]}, "LDA": {"for_electrons": [1.12, 1.41], "for_holes": [1.68, 1.4]}, "RPBE": {"for_electrons": [1.27, 1.56], "for_holes": [1.73, 1.44]}, "TASK": {"for_electrons": [1.85, 2.14], "for_holes": [2.14, 1.84]}, "PBEsol_on_a_finer_k-mesh": {"for_electrons": [1.17, 1.44], "for_holes": [1.68, 1.42]}}, "upward_field_in_the_film_MV_per_cm": {"r²SCAN+rVV10": 1.7, "PBEsol": 1.7, "LDA": 1.6, "RPBE": 1.7, "TASK": 1.7}, "r²SCAN+rVV10_in_the_middle": {"upward_polarisation_of_its_structure_at_no_field_uC_per_cm2": 108.4, "upward_displacement_field_uC_per_cm2": 109.3, "strain_across_the_film_percent": 0.4}, "r²SCAN+rVV10_cation_planes_from_the_bottom": {"height_A": [0.0, 2.48, 4.97, 7.46, 9.95, 12.43, 14.91, 17.43], "cations'_offset_above_their_layer's_anions_A": [0.51, 0.51, 0.51, 0.52, 0.52, 0.51, 0.51, 0.55], "that_offset_in_the_bulk_A": [0.5, 0.5, 0.5, 0.5, 0.5, 0.5, 0.5, 0.5], "states_at_the_Fermi_level_per_eV_and_cation": [0.027, 0.0027, 0.00035, 8e-05, 0.00032, 0.0012, 0.013, 0.05], "cations'_mean_Bader_charge_e": [2.2, 2.23, 2.23, 2.23, 2.23, 2.23, 2.22, 2.12]}, "r²SCAN+rVV10_interfaces": {"bottom": {"outermost_cations_to_the_electrode's_first_plane_A": 2.56, "that_plane's_buckling_A": 0.21, "outermost_non-metals'_heights_beyond_those_cations_A": {"N": [0.25, 0.26, 0.28, 0.44, 0.49, 0.55, 0.71, 0.77, 0.82]}, "contacts_from_the_film_to_the_electrode": [{"pair": "N–Ru", "per_nm2": 16.9, "shortest_and_mean_A": [2.06, 2.3]}, {"pair": "Al–Ru", "per_nm2": 13.3, "shortest_and_mean_A": [2.69, 2.92]}, {"pair": "Sc–Ru", "per_nm2": 13.3, "shortest_and_mean_A": [2.7, 3.13]}], "Bader_charge_of_the_electrode's_nearer_half_e_per_nm2": 2.05, "outermost_non-metals'_mean_Bader_charges_e": {"N": -1.92}, "search": "PET-MAD relaxed 192 structures, and DFT tried 2. In J/m² over the chosen one they had 0.00, 0.30 in r²SCAN+rVV10, roughly, and 0.00, 0.29 on PET-MAD."}, "top": {"outermost_cations_to_the_electrode's_first_plane_A": 2.54, "that_plane's_buckling_A": 0.18, "outermost_non-metals'_heights_beyond_those_cations_A": {"N": [-0.59, -0.59, -0.59, -0.58, -0.56, -0.56, -0.54, -0.53, -0.44]}, "contacts_from_the_film_to_the_electrode": [{"pair": "Al–Ru", "per_nm2": 15.7, "shortest_and_mean_A": [2.6, 2.87]}, {"pair": "Sc–Ru", "per_nm2": 14.5, "shortest_and_mean_A": [2.78, 3.24]}], "Bader_charge_of_the_electrode's_nearer_half_e_per_nm2": -4.23, "outermost_non-metals'_mean_Bader_charges_e": {"N": -2.2}, "search": "PET-MAD relaxed 192 structures, and DFT tried 2. In J/m² over the chosen one they had 0.00, 0.01 in r²SCAN+rVV10, roughly, and 0.00, 0.03 on PET-MAD."}}, "r²SCAN+rVV10_structure": {"formula": "Al48N72Sc24Ru78", "cell_A": [[0.0, 9.81, 0.0], [-8.455, 4.905, 0.0], [-1.857, 4.395, 33.027]], "only_these_atoms_are_printed": "those from 0.7 Å inside the outermost cations' planes to 3.7 Å outside", "atoms_x_y_z_A": "Ru -5.29 6.37 -2.68; Ru -3.44 8.24 -2.65; Ru -2.83 5.73 -2.64; Ru -6.07 8.90 -2.61; Ru -1.43 10.22 -2.60; Ru -2.10 2.91 -2.57; Ru -4.60 3.66 -2.55; Ru -0.83 7.58 -2.53; Ru -4.03 10.80 -2.53; Ru -7.96 7.15 -2.52; Ru -6.66 11.63 -2.50; Ru -7.17 4.53 -2.48; Ru -0.28 4.89 -2.47; N -3.87 6.67 -0.82; N -1.09 1.79 -0.77; N -6.66 7.96 -0.71; N -3.90 3.19 -0.55; N -1.07 7.92 -0.49; N -6.66 11.59 -0.44; N -3.64 9.83 -0.28; N -6.57 4.87 -0.26; N -0.70 4.86 -0.25; Sc -2.81 4.89 -0.07; Sc -0.17 9.75 -0.04; Sc -5.73 9.81 -0.04; Al -5.67 6.51 -0.02; Al -2.86 1.70 -0.01; Al -8.42 8.09 0.00; Al -2.85 8.12 0.02; Al -5.68 13.06 0.07; Al -8.43 11.44 0.08; N -8.40 11.56 16.83; N -2.75 1.77 16.84; N -5.56 12.89 16.84; N -2.75 8.03 16.84; N -0.15 9.78 16.87; N -3.00 4.88 16.87; N -5.55 6.67 16.89; N -8.38 7.99 16.89; N -5.83 9.79 16.98; Sc -6.55 4.86 17.37; Sc -0.96 4.88 17.37; Sc -3.75 9.81 17.39; Al -0.95 8.14 17.43; Al -3.75 6.54 17.44; Al -3.77 3.24 17.45; Al -0.95 1.59 17.45; Al -6.62 11.45 17.47; Al -6.60 8.13 17.48; Ru -6.11 9.67 19.86; Ru -5.47 6.96 19.88; Ru -8.12 7.74 19.90; Ru -4.81 4.33 19.98; Ru -2.26 3.58 19.98; Ru -2.86 6.23 19.98; Ru -6.79 12.28 19.99; Ru -4.18 11.56 19.99; Ru -1.58 0.95 19.99; Ru -7.46 5.08 20.00; Ru -3.50 8.87 20.00; Ru -0.29 5.51 20.01; Ru -0.93 8.12 20.03"}}, "run_times": ["r²SCAN+rVV10 relaxation of the film's bulk crystal in VASP (12 atoms): 1,844 s on 32 vCPUs (AMD EPYC).", "r²SCAN+rVV10, PBEsol, LDA, RPBE, TASK band edges of the film's bulk crystal in VASP (12 atoms): 82 s on 32 vCPUs (Intel Xeon).", "HSE06 band edges of the film's bulk crystal in VASP (12 atoms): 927 s on 32 vCPUs (AMD EPYC).", "r²SCAN+rVV10 Berry phases and PBEsol optical permittivity of the film's bulk crystal in VASP (12 atoms): 672 s on 32 vCPUs (AMD EPYC).", "r²SCAN+rVV10 relaxation of an electrode's bulk crystal in VASP (2 atoms): 217 s on 16 vCPUs (AMD EPYC).", "search for an interface's structure with the learned potential PET-MAD, 2 runs (150 atoms): 624 to 887 s each on 32 vCPUs (Intel Xeon).", "first relaxation of a capacitor with the learned potential PET-MAD, 4 runs (186 to 222 atoms): 15 to 21 s each on 8 vCPUs (AMD EPYC, Intel Xeon).", "r²SCAN+rVV10 relaxation of a capacitor in VASP, with steps from PET-MAD, 4 runs (186 to 222 atoms): 2,527 to 7,104 s each on 32 vCPUs (AMD EPYC).", "r²SCAN+rVV10 single point of a capacitor in VASP, with Bader charges by critic2 (222 atoms): 2,058 s on 32 vCPUs (Intel Xeon).", "PBEsol, LDA, RPBE single points of a capacitor in VASP (222 atoms): 2,352 s on 32 vCPUs (AMD EPYC).", "PBEsol single point of a capacitor in VASP (222 atoms): 3,032 s on 32 vCPUs (AMD EPYC).", "r²SCAN+rVV10 single point of a capacitor with spin in VASP (222 atoms): 4,438 s on 32 vCPUs (AMD EPYC).", "TASK single point of a capacitor in VASP (222 atoms): 1,996 s on 32 vCPUs (Intel Xeon).", "r²SCAN+rVV10 band edges and Berry phase of a crystal that repeats the film's middle in VASP (12 atoms): 115 s on 32 vCPUs (AMD EPYC)."]}